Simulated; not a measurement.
{"formula": "Sc7Si2Te2", "space_group": "Imm2", "property": "vacancy", "of": {"defect": "Sc vacancy", "site": ["Sc", "2a", 0, 0, 0], "charge": 0}, "method": {"name": "r²SCAN supercell, relaxed in a fixed cell", "program": "dft", "known_error": "In 25 pure metals the vacancy's energy was 0.3 eV from the measured one on average and up to 1.1 eV off; no alloy or metallic compound was checked, and of magnetic compounds only two oxides, whose O vacancies were 0.3 and 0.9 eV too high."}, "notes": ["It is in an antiferromagnetic supercell of 66 atoms that repeats every 10.2 Å.", "In the compound the chemical potential of Sc is at most its element's, and wherever it is lower, the vacancy costs less by as much.", "An element's sites are numbered in the order in which the structure lists them.", "The values leave out spin–orbit coupling.", "The remaining notes are on the crystal's structure and ground state.", "r²SCAN can give a metal moments that are too large, or that the real one lacks, and can choose the wrong order."], "caution": "The crystal's structure or ground state is in some doubt; see the notes after the results.", "structure": {"cell": {"a": 4.006, "b": 13.854, "c": 8.791}, "sites": [["Sc", "2a", 0, 0, 0], ["Sc", "4d", 0, 0.1312, 0.4034], ["Sc", "4d", 0, 0.3162, 0.6147], ["Sc", "4d", 0, 0.3475, 0.2439], ["Si", "4d", 0, 0.2341, 0.9238], ["Te", "2a", 0, 0, 0.661], ["Te", "2b", 0, 0.5, 0.7607]], "relaxed_in": "r²SCAN", "starting_structure": "a calculated one from the Alexandria database"}, "values": {"formation_energy_with_its_atom_put_in_its_element_eV": 1.45, "the_same_with_no_atom_moved_eV": 1.63, "element_as": "hcp Sc (space group P6_3/mmc, ferromagnetic in r²SCAN, unlike the real metal; the moments lower that metal by about 40 meV per Sc atom)", "change_of_net_moment_muB": 5.7}, "ground_state": {"method": "r²SCAN", "program": "dft", "energy_above_hull_meV_per_atom": 35, "magnetic_order": "antiferromagnetic", "kind_of_order_is_decided_in_this_method": false}, "notes_on_the_results": {"notes": ["Of the sites that DFT relaxed, the cheapest is Sc1.", "Relaxing moves the nearest atoms: 3 Te by 0.06 Å inwards on average; 2 Si by 0.17 Å outwards; 4 Sc by 0.04 Å inwards.", "A learned potential (PET-OMat) gave DFT its first guesses, and found no other low minimum by pushing the atoms around this vacancy. Also relaxed: Sc2, 0.05 eV higher (its largest move is Si's 0.20 Å); Sc3, 0.17 eV higher (its largest move is Te's 0.21 Å); Sc4, 0.41 eV higher (its largest move is Sc's 0.21 Å). Part of that comparison is only on the relaxation's coarser k-points.", "The remaining notes are on the crystal's structure and ground state.", "The magnetic order is undecided, since the lowest states are too close to rank with confidence."]}, "run_times": {"this_property": ["The learned potential PET-OMat, relaxations of a supercell with a vacancy (65 atoms, 4 defect positions): 42 s on 16 vCPUs (Intel Xeon).", "r²SCAN relaxation in a fixed cell, 5 runs (12 k-points, spin-polarised): from 3.5 min (66 atoms, 5 steps) to 14 min (65 atoms, 6 steps) on 16 vCPUs (AMD EPYC), summing to 38 min.", "r²SCAN single point, 8 runs (spin-polarised): from 30 s (22 atoms, 36 k-points) to 25 min (65 atoms, 120 k-points) on 16 vCPUs (AMD EPYC), summing to 69 min.", "Together these used 29 vCPU-hours.", "Its runs, timed or not, include those on the perfect crystal, but not any shared ones behind its element's energy."]}}